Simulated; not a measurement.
{"formula": "SiS2", "space_group": "P2_1/c", "property": "point defect", "of": {"defect": "interstitial Si"}, "method": {"name": "HSE06 supercell at one k-point, with the atoms held where r²SCAN left them after a search in PBEsol, and corrected for its size", "program": "VASP 6.6.1, with our DFT code for the band gap and the permittivities, and pydefect 0.10.1 for the correction"}, "notes": ["Charges from +4 to −2 were calculated, in a supercell of 72 atoms whose images lie 10.5 Å apart. There, at one mean-value k-point, away from Γ, VASP relaxed 30 defect structures with PBEsol, and then, with r²SCAN, the best at each charge that the defect held. A relaxation stops, often at its first step in the second functional, once it is predicted to gain under 4 meV more in the first or 8 meV in the second, and that gain is counted. One that runs out of steps may have up to 50 meV left. The size correction (after Kumagai and Oba) uses a static permittivity of 5.5 to 6.4 by axis.", "Each charge's spin was chosen at a k-point that splits degenerate levels, and in PBEsol unless another came close there, so a higher one may be the true one. Only its likeliest places were calculated, so a lower one may have been missed. Only the nearest neighbours are listed, so longer bonds may be left out.", "The remaining notes are on the crystal's structure and ground state.", "The gap in r²SCAN is typically 20 to 30% too narrow, by our tests."], "caution": "Some of these results are doubtful; see the notes after them.", "values": {"host_band_gap_eV": 3.86, "stable_charges": [4, 2, 0, -1, -2], "transition_levels": [{"charges": "+4/+2", "above_valence_band_eV": 0.09, "below_conduction_band_eV": 3.78}, {"charges": "+2/0", "above_valence_band_eV": 1.79, "below_conduction_band_eV": 2.07}, {"charges": "0/-1", "above_valence_band_eV": 2.94, "below_conduction_band_eV": 0.92}, {"charges": "-1/-2", "above_valence_band_eV": 3.22, "below_conduction_band_eV": 0.64}]}, "structure": {"cell": {"a": 7.39, "b": 7.52, "c": 15.081, "beta": 101.89}, "sites": [["Si", "4e", 0.0591, 0.1406, 0.3365], ["Si", "4e", 0.1966, 0.1294, 0.6645], ["Si", "4e", 0.3653, 0.1295, 0.0009], ["S", "4e", 0.0863, 0.611, 0.9036], ["S", "4e", 0.0894, 0.1276, 0.921], ["S", "4e", 0.2242, 0.6228, 0.2308], ["S", "4e", 0.2554, 0.1409, 0.2495], ["S", "4e", 0.4054, 0.1372, 0.5843], ["S", "4e", 0.4143, 0.6184, 0.5713]], "relaxed_in": "r²SCAN", "starting_structure": "a calculated one from the Materials Project"}, "ground_state": {"method": "r²SCAN", "program": "our DFT code", "energy_above_hull_meV_per_atom": 18, "magnetic_order": "none"}, "notes_on_the_results": {"notes": ["VASP then ran HSE06 on seven of the defect's structures and on the perfect cell, with the atoms held. Those are the states that were stable in r²SCAN or might become so, and the hybrid hasn't tested any other charge. The valence-band top is the perfect cell's highest level, moved by r²SCAN's step from its k-point to the true top, and the gap of 3.9 eV is HSE06's by our DFT code.", "As the Fermi level rises through the gap, the defect's charge goes from +4 to +2, then 0, then −1, then −2. (+4/+2) lies 0.09 eV above the valence-band top and 3.78 eV below the conduction-band bottom. It takes more than one electron at once (negative U), and there the charge +3 lies 0.27 eV higher. (+2/0) lies 1.79 eV above the valence-band top and 2.07 eV below the conduction-band bottom. It takes more than one electron at once (negative U), and there the charge +1 lies 0.52 eV higher. (0/−1) lies 2.94 eV above the valence-band top and 0.92 eV below the conduction-band bottom. (−1/−2) lies 3.22 eV above the valence-band top and 0.64 eV below the conduction-band bottom.", "Counting from the valence-band top, the study from r²SCAN's energies, in the same gap, has (+4/+2) at 0.15 eV; (+2/0) at 1.77 eV; (0/−1) at 2.94 eV; (−1/−2) at 3.24 eV.", "At a charge of +2, it has 4 S at 2.42 to 2.76 Å. At a charge of 0, it has 1 S at 1.94 Å and 2 Si at 2.29 Å, and one S atom has moved 1.4 Å away from it. At a charge of +4, it has 4 S at 2.10 to 2.20 Å, and one Si atom has moved 1.0 Å away from it. At a charge of −1, with one unpaired electron and 48% of the atoms' spin on one Si, it has 1 S at 2.03 Å and 2 Si at 2.28 to 2.32 Å, and one S atom has moved 1.7 Å away from it. At a charge of −2, it has 1 S at 2.12 Å and 2 Si at 2.26 to 2.32 Å, and one S atom has moved 1.9 Å away from it.", "That near the valence-band top, and at so high a charge, (+4/+2) may not lie in the gap at all, given the error of the correction for the cell's size.", "In the study in r²SCAN, the last hole at a charge of +4 is bound hardly more deeply, if at all, than one that traps itself in the perfect crystal, which gains 0.19 eV with its self-interaction avoided. So it may belong or pass to the host, and that charge may not be stable. HSE06 often makes so wide a gap too narrow, by a few tenths of an eV or, in the widest, by over 2 eV, so levels may lie further from one edge or both than is given, and one just inside the true gap may be missed.", "The remaining notes are on the crystal's structure and ground state.", "The crystal lies 18 meV per atom above another structure of this formula, one built by analogy with a form of GeS₂, in space group P2_1/c too, whose strongest bonds, judged by their lengths, form layers.", "Another structure of this formula, a measured one (COD 1010272) in space group Ibam, whose strongest bonds, judged by their lengths, form chains, lies 16 meV per atom below the crystal."], "on_the_method": {"known_error": "This sort of defect wasn't checked systematically, but donors' levels deeper than 0.1 eV were 0.3 eV from measured ones on average, and anion vacancies' 0.5 eV."}}, "run_times": {"this_property": ["Our DFT code, r²SCAN single point (36 atoms, 12 k-points): 10 s on 4 vCPUs (AMD EPYC).", "Our DFT code, HSE06 single point with band energies (36 atoms, 9 k-points, bands at 1 k-point): 1.7 min on 32 vCPUs (AMD EPYC).", "Our DFT code, r²SCAN single point with band energies (36 atoms, 24 k-points, bands at 4 k-points): 14 s on 16 vCPUs (AMD EPYC).", "Our DFT code, r²SCAN DFPT Γ-point phonons, permittivity and Born charges with their ground state (36 atoms, 12 k-points, further k-points of its own for the field's response): 2.0 min on 16 vCPUs (AMD EPYC).", "pydefect, finite-size charge corrections, 36 runs: 2 to 4 s each on 4 vCPUs (AMD EPYC), summing to 91 s.", "Its runs, timed or not, include those on the perfect crystal, and the semilocal search for the defect's structures."]}}